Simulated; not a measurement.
{"formula": "V3SeBr7", "space_group": "Cm", "property": "electric field gradients and quadrupole couplings", "method": {"name": "r²SCAN+U+rVV10 (U = 1 eV on V)", "program": "dft", "known_error": "In our tests on 74 crystals, none a known magnet or with a U, 83 quadrupole couplings lay typically 10% from the measured ones, but small ones can be far off, and in four salts with nearly degenerate d orbitals Fe's Mössbauer splittings were mostly 1.6 to 3 times too large."}, "notes": ["The gradients are for atoms at rest. Vzz is the tensor's principal value of largest size. A coupling is the size of eQVzz/h, for the isotope's tabulated quadrupole moment Q (Stone, IAEA, INDC(NDS)-0833, 2021). A site's number counts its element's sites in the structure's order.", "The gradients are those of the magnetic state, whose order, uneven filling of the orbitals or slight distortion can give a site a gradient or an asymmetry that the structure's symmetry forbids. Where it makes a site's atoms differ, the largest is given. An NQR line leaves out the hyperfine field of that order, which would split it.", "The remaining notes are on the crystal's structure and ground state.", "In our tests on five chlorides and bromides, the gap in r²SCAN with a U was up to 1.5 eV too narrow.", "r²SCAN+U+rVV10 can choose the wrong magnetic order, or give one to a crystal that really has none.", "With a U, an order of the d orbitals can distort a crystal far more than it really does."], "caution": "The crystal's structure or ground state is in some doubt; see the notes after the results.", "values": {"sites": {"V1": {"Vzz_1e21_V_per_m2": -8.88, "asymmetry": 0.01, "isotope": "51V", "quadrupole_coupling_size_MHz": 11.2, "highest_NQR_line_MHz": 2.39}, "V2": {"Vzz_1e21_V_per_m2": 6.44, "asymmetry": 0.76, "isotope": "51V", "quadrupole_coupling_size_MHz": 8.1, "highest_NQR_line_MHz": 1.63}, "Se": {"Vzz_1e21_V_per_m2": -2.94, "asymmetry": 0.66}, "Br1": {"Vzz_1e21_V_per_m2": -24.0, "asymmetry": 0.0, "Vzz_axis": "at 86° to its shortest bond (to V)", "isotope": "79Br", "quadrupole_coupling_size_MHz": 179, "highest_NQR_line_MHz": 89.5}, "Br2": {"Vzz_1e21_V_per_m2": -24.5, "asymmetry": 0.32, "Vzz_axis": "at 86° to its shortest bond (to V)", "isotope": "79Br", "quadrupole_coupling_size_MHz": 183, "highest_NQR_line_MHz": 92.9}, "Br3": {"Vzz_1e21_V_per_m2": -2.49, "asymmetry": 0.54, "Vzz_axis": "at 36° to its shortest bond (to V)", "isotope": "79Br", "quadrupole_coupling_size_MHz": 18.6, "highest_NQR_line_MHz": 9.72}, "Br4": {"Vzz_1e21_V_per_m2": -20.8, "asymmetry": 0.23, "Vzz_axis": "at 88° to its shortest bond (to V)", "isotope": "79Br", "quadrupole_coupling_size_MHz": 156, "highest_NQR_line_MHz": 78.5}, "Br5": {"Vzz_1e21_V_per_m2": -20.6, "asymmetry": 0.48, "Vzz_axis": "at 88° to its shortest bond (to V)", "isotope": "79Br", "quadrupole_coupling_size_MHz": 153, "highest_NQR_line_MHz": 79.7}}}, "structure": {"cell": {"a": 12.929, "b": 7.296, "c": 6.07, "beta": 90.46}, "sites": [["V", "2a", 0, 0, 0], ["V", "4b", 0.2462, 0.239, 0.9969], ["Se", "2a", 0.163, 0, 0.7663], ["Br", "2a", 0.3271, 0, 0.249], ["Br", "2a", 0.6674, 0, 0.7711], ["Br", "2a", 0.8305, 0, 0.2482], ["Br", "4b", 0.083, 0.2431, 0.2396], ["Br", "4b", 0.4129, 0.2541, 0.7712]], "relaxed_in": "r²SCAN+U+rVV10 (U = 1 eV on V)", "starting_structure": "a calculated one, made by putting other elements into a structure from the Materials Project or the Crystallography Open Database and relaxing it with the learned potential PET-OMat"}, "ground_state": {"method": "r²SCAN+U+rVV10", "program": "dft", "energy_above_hull_meV_per_atom": 57, "magnetic_order": "ferromagnetic", "kind_of_order_is_decided_in_this_method": false}, "notes_on_the_results": {"notes": ["By Löwdin's projections, Br1's p orbital along the axis of Vzz holds 1.91 electrons, and the two across it 1.73 each on average; Br2's p orbital along the axis of Vzz holds 1.93 electrons, and the two across it 1.73 each on average; Br4's p orbital along the axis of Vzz holds 1.90 electrons, and the two across it 1.74 each on average. These counts move charge from anions to cations, so they compare only between sites with like neighbours, and to about 0.03 electron. In our tests an imbalance of under 0.2 electron followed the gradient poorly.", "The remaining notes are on the crystal's structure and ground state.", "The crystal's relaxation began in space group P3m1 with 11 atoms in the primitive cell, and didn't keep that symmetry.", "The magnetic order is undecided, since an order that lay near or below parallel spins in rougher runs has no final run on this structure.", "The electrons with a U may settle in several states, and this is the lowest that a search found in this cell."]}, "run_times": {"this_property": ["r²SCAN+U+rVV10 single point with electric field gradients (22 atoms, 72 k-points, spin-polarised): 86 s on 16 vCPUs (AMD EPYC).", "r²SCAN+U+rVV10 single point (22 atoms, 72 k-points, spin-polarised): 88 s on 16 vCPUs (AMD EPYC).", "Together these used 46 vCPU-minutes."]}}